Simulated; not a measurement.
{"formula": "Zn5Ga", "space_group": "Amm2", "property": "orbital make-up of the electronic states", "method": {"name": "r²SCAN, with Löwdin's projections of the states", "program": "our DFT code", "known_error": "In our tests on 61 crystals, our DFT code and VASP agreed within 0.05 eV on a centre and 1 point on a share nine times in ten, but another choice of orbitals often changes a share by 10 to 60% of itself, and typically moves a centre by 0.1 eV, or by 0.3 for an early metal's d and 0.7 for a metal's p."}, "notes": ["Our DFT code projects the states on free atoms' orbitals, made orthogonal by Löwdin's method, and our own script averages over energy, so counts and shares are approximate.", "A shell's centre is the mean energy of the middle 80% of its filled states, over all its element's atoms, and its marks are the means around their 10% and 90% points. Its count includes its share of the bonds, so a formally empty shell has one too.", "In our tests against measurement (in arXiv:1505.05245 and arXiv:2007.11150), r²SCAN put the d states of Zn and Cd 1.6 to 3.2 eV too high.", "Energies are from the Fermi level, and states are counted down to −17 eV. A shell may have gaps between its marks, so its centre is a mean and needn't be a level. Weight in a distant band can pull a mark far out, and the centre too.", "Densities of states are of both spins, and are converged to about 5%, except beside narrow peaks and in dips. Those at the Fermi level are averaged over about 0.1 eV, so beside a steep edge they take in its tail."], "caution": "Some of these results are doubtful; see the notes after them.", "values": {"filled_shells": {"Zn 3d": {"electrons_per_atom": 10.0, "centre_eV": -8.05, "lower_mark_eV": -8.7, "upper_mark_eV": -7.5}, "Ga 4s": {"electrons_per_atom": 1.4, "centre_eV": -6.9, "lower_mark_eV": -10.8, "upper_mark_eV": -1.7}, "Ga 4p": {"electrons_per_atom": 3.1, "centre_eV": -4.49, "lower_mark_eV": -9.0, "upper_mark_eV": -1.0}}, "states_at_the_fermi_level_per_eV_per_atom": 0.24, "mean_states_per_eV_per_atom_in_ranges_from_the_fermi_level": {"−1.5 to 0 eV": 0.23, "−0.3 to 0 eV": 0.23, "0 to 0.3 eV": 0.25, "0 to 1.5 eV": 0.3}, "shares_at_the_fermi_level_percent": {"Ga 4p": 20, "Ga 4s": 9, "Zn 3d": 2, "the rest": 68}, "states_at_the_fermi_level_per_eV_per_atom_of_its_element": {"Zn 3d": 0.007, "Ga 4s": 0.13, "Ga 4p": 0.28}}, "structure": {"cell": {"a": 5.156, "b": 2.627, "c": 13.467}, "sites": [["Zn", "2a", 0, 0, 0], ["Zn", "2a", 0, 0, 0.3329], ["Zn", "2a", 0, 0, 0.6664], ["Zn", "2b", 0.5, 0, 0.1097], ["Zn", "2b", 0.5, 0, 0.772], ["Ga", "2b", 0.5, 0, 0.441]], "relaxed_in": "r²SCAN", "starting_structure": "a calculated one, made by putting other elements into a structure from the Materials Project or the Crystallography Open Database and relaxing it with the learned potential PET-OMat"}, "ground_state": {"method": "r²SCAN", "program": "our DFT code", "energy_above_hull_meV_per_atom": 51, "magnetic_order": "none"}, "notes_on_the_results": {"notes": ["Within 1.5 eV of the Fermi level the density of states, per eV and atom and averaged over about 0.1 eV, is highest (0.36) at +1.00 eV. Within 1.5 eV of the Fermi level it is lowest (0.20) at −0.50 eV.", "The rest of the states lies in shells that aren't named, such as most elements' outer s, or in no orbital, as between the atoms. At the Fermi level it is so large that the named shells are a poor description. Most metals' empty p shells aren't projected on, so their neighbours' counts and shares take in part of that weight."]}, "run_times": {"this_property": ["Our DFT code, r²SCAN single point with density of states (6 atoms, 1,372 k-points, 8,125-point k-mesh for the density of states): 59 s on 16 vCPUs (Intel Xeon)."]}}